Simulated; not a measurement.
{"formula": "LaNi3Pt2", "space_group": "P6/mmm", "property": "magnetic ground state among collinear orders", "method": {"name": "r²SCAN", "program": "dft", "known_error": "On metals of V to Ni other than oxides and halides in our tests, it told rightly whether a magnet has a net moment or is an antiferromagnet in 82 of 96, made strong magnets' net moments 14% too large on average, and gave moments to 13 of 22 that have no magnetic order. Its competing phases and elements may have used any of our builds. Put on one zero, their energies agreed within 0.13 meV per atom in nine of ten, but about one magnetic run in fifty ended in another state."}, "notes": ["The moments are spins alone, and a site's is that within a sphere whose radius is about 0.4 of its atom's shortest bond.", "The values with spin–orbit coupling rest on a further run, with no atom moved and the spins started along c. All the others leave it out.", "Moments that are too large can reverse the polarisation's sign, as they do in iron.", "In our tests r²SCAN made most magnetic metals' net moments too large, a few by over half. A weak moment can be several times too large, and even a large one may not be real."], "caution": "Some of these results are doubtful; see the notes after them.", "structure": {"cell": {"a": 5.195, "c": 4.159}, "sites": [["La", "1a", 0, 0, 0], ["Ni", "3g", 0.5, 0, 0.5], ["Pt", "2c", "1/3", "2/3", 0]], "relaxed_in": "r²SCAN", "starting_structure": "a calculated one from the Open Quantum Materials Database"}, "values": {"magnetic_order": "ferromagnetic", "kind_of_order_is_decided_in_this_method": true, "net_moment_μB_per_formula_unit": 1.89, "magnetisation_T": 0.23, "site_moments_μB": {"La": -0.06, "Ni": 0.65, "Pt": 0.14}, "spin_polarisation_at_fermi_level_percent": -56, "with_spin_orbit": {"sizes_of_spin_moments_μB": {"Ni": 0.67, "Pt": 0.15}, "net_spin_moment_μB_per_formula_unit": 1.96}, "without_it_on_the_same_k_points": {"sizes_of_spin_moments_μB": {"Ni": 0.68, "Pt": 0.15}, "net_spin_moment_μB_per_formula_unit": 2.0}, "list_of_orders": [{"order": "parallel spins", "energy_meV_per_magnetic_atom": 0}, {"order": "spins opposed in half of the Ni–Ni pairs at 4.16 Å and none at 4.50 Å", "energy_meV_per_magnetic_atom": 13.7}, {"order": "spins opposed in all of the Ni–Ni pairs at 4.16 Å and none at 4.50 Å", "energy_meV_per_magnetic_atom": 17.0}, {"order": "spins opposed in all of the Ni–Ni pairs at 4.16 Å and all at 4.50 Å (0.6 μB on only 2/3 of the Ni)", "energy_meV_per_magnetic_atom": 33}]}, "ground_state": {"method": "r²SCAN", "program": "dft", "energy_above_hull_meV_per_atom": 92}, "notes_on_the_results": {"notes": ["By their coarse meshes of k-points, the list's energies can be several meV off.", "The polarisation is averaged over about 0.1 eV, and is negative since it favours the minority spin.", "The crystal lies 92 meV per atom above another structure of this formula, one built by analogy with a form of LaNi₃Rh₂, in space group Cmmm.", "This is the lowest state found from ten collinear starts. The list's distances and energies, per Ni, are from rougher runs with fewer k-points, on the structure relaxed from parallel spins. With the two compared states relaxed and with the full k-points, the best other state of short period (spins opposed in all of the pairs at 4.16 Å and none at 4.50 Å) lies 17.3 meV per Ni higher. An order that turns over less often, as with two layers up and two down, or unevenly, as with one spin in four, lies closer to parallel spins, at +12.6 meV per Ni with the full k-points, but isn't counted as the best other state. The list leaves out further states, from +38 up."]}}